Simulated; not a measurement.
{"formula": "CsClF2", "space_group": "Pnnm", "property": "orbital make-up of the electronic states", "method": {"name": "r²SCAN, with Löwdin's projections of the states", "program": "our DFT code", "known_error": "In our tests on 61 crystals, our DFT code and VASP agreed within 0.05 eV on a centre and 1 point on a share nine times in ten, but another choice of orbitals often changes a share by 10 to 60% of itself, and typically moves a centre by 0.1 eV, or by 0.3 for an early metal's d and 0.7 for a metal's p."}, "notes": ["Our DFT code projects the states on free atoms' orbitals, made orthogonal by Löwdin's method, and our own script averages over energy, so counts and shares are approximate.", "A shell's centre is the mean energy of the middle 80% of its filled states, over all its element's atoms, and its marks are the means around their 10% and 90% points. Its count includes its share of the bonds, so a formally empty shell has one too.", "What a shell has below the lowest energy that is counted, as in the 2s bands of N, O and F, is left out, so its count can be short.", "Energies are from the valence-band top, and states are counted down to −12 eV, or −17 for Cs 5p. A shell may have gaps between its marks, so its centre is a mean and needn't be a level. Weight in a distant band can pull a mark far out, and the centre too.", "The shares of the highest filled and the lowest empty state are means over any states that are degenerate with them. Those within 0.3 eV can differ, since a flatter band nearby can outweigh that state.", "The rest of the states lies in shells that aren't named, such as most elements' outer s, or in no orbital, as between the atoms. Most metals' empty p shells aren't projected on, so their neighbours' counts and shares take in part of that weight.", "The empty d shell of Cs isn't projected on, so the other atoms' shares take in part of that weight.", "These states are calculated without spin–orbit coupling, which would split Cs 5p.", "The remaining notes are on the crystal's structure and ground state.", "The gap of a halide in r²SCAN is typically 25 to 35% too narrow, by our tests."], "values": {"filled_shells": {"Cs 5p": {"electrons_per_atom": 6.0, "centre_eV": -5.36, "lower_mark_eV": -5.6, "upper_mark_eV": -4.1}, "Cl 3p": {"electrons_per_atom": 4.6, "centre_eV": -1.71, "lower_mark_eV": -5.4, "upper_mark_eV": -0.1}, "F 2p": {"electrons_per_atom": 5.5, "centre_eV": -2.39, "lower_mark_eV": -5.1, "upper_mark_eV": -0.5}}, "shares_within_0.3_eV_of_the_valence_band_top_percent": {"Cl 3p": 61, "F 2p": 39, "the rest": 1}, "shares_within_0.3_eV_of_the_conduction_band_bottom_percent": {"Cl 3p": 57, "F 2p": 35, "the rest": 8}, "shares_of_the_highest_filled_state_percent": {"Cl 3p": 59, "F 2p": 40, "the rest": 1}, "shares_of_the_lowest_empty_state_percent": {"Cl 3p": 54, "F 2p": 32, "the rest": 13}}, "structure": {"cell": {"a": 5.541, "b": 7.644, "c": 4.983}, "sites": [["Cs", "2a", 0, 0, 0], ["Cl", "2c", 0, 0.5, 0], ["F", "4g", 0.2635, 0.3472, 0]], "relaxed_in": "r²SCAN", "starting_structure": "a calculated one from the Alexandria database"}, "ground_state": {"method": "r²SCAN", "program": "our DFT code", "energy_above_hull_meV_per_atom": 17, "magnetic_order": "none"}, "notes_on_the_results": {"notes": ["The highest energy at which Cs 5p holds most of the states is −5.13 eV, with no empty range between that and the next filled states.", "The remaining notes are on the crystal's structure and ground state.", "The crystal's relaxation began in space group P2_1/c with 8 atoms in the primitive cell, and ended within 0.03 Å of the higher symmetry of space group Pnnm.", "The crystal lies 17 meV per atom above another structure of this formula, one from Alexandria in space group R-3m."]}, "run_times": {"this_property": ["Our DFT code, r²SCAN single point with density of states (8 atoms, 100 k-points, 880-point k-mesh for the density of states): 21 s on 16 vCPUs (Intel Xeon)."]}}